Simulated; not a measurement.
{"formula": "InAl2N3", "space_group": "Cmc2_1", "property": "second-order optical susceptibility", "method": {"name": "r²SCAN perturbation theory to third order, for the electrons at low frequency with the ions held", "program": "The DFT code for the response for the crystal's structure, with our own scripts for the figures over directions", "known_error": "In our tests on 17 crystals with gaps over 1.5 eV in r²SCAN, a main entry was typically 15% from the one measured with infrared light and at worst 3 times it, in NaNO₂, and small entries were far rougher."}, "notes": ["The response has local fields but no excitons, and keeps r²SCAN's own gap, which is about 2.8 eV on its k-mesh, though a mesh can miss the band edges.", "d is half of χ⁽²⁾, in Voigt's notation with x, y and z along a, b and c. Symmetry, and Kleinman's at low frequency, gives the entries that aren't listed, and all change sign in the inverted crystal.", "A powder's d is Kurtz and Perry's root mean square over orientations, which ignores phase matching. The largest d is a size, without its sign.", "The remaining notes are on the crystal's structure and ground state.", "The gap in r²SCAN is typically 20 to 30% too narrow, by our tests."], "structure": {"cell": {"a": 9.76, "b": 5.612, "c": 5.199}, "sites": [["In", "4a", 0, 0.178, 0], ["Al", "8b", 0.1717, 0.3368, 0.4945], ["N", "4a", 0, 0.2014, 0.5799], ["N", "8b", 0.185, 0.3514, 0.13]], "relaxed_in": "r²SCAN", "starting_structure": "a calculated one from the Materials Project"}, "values": {"powder_d_pm_per_V": 1.54, "largest_d_with_pump_and_harmonic_polarised_alike_pm_per_V": 2.72, "light_polarised_for_that_d": "at θ = 50° from z and φ = 90° from x", "d_pm_per_V": {"d32": 2.13, "d33": 1.18, "d31": -0.64}, "refractive_indices_for_light_polarised": {"along a": 2.235, "along b": 2.241, "along c": 2.282}, "miller_ratio_pm_per_V": 0.023}, "ground_state": {"method": "r²SCAN", "program": "dft", "energy_above_hull_meV_per_atom": 8, "magnetic_order": "none"}, "notes_on_the_results": {"notes": ["Miller's ratio is the powder's d over the cube of the mean linear susceptibility. The run bounds its own numerical error at 0.01 pm/V in an entry of d, which leaves out the errors of the cutoff and the PAW data.", "The structure was relaxed with older ones."]}, "run_times": {"this_property": ["r²SCAN DFPT Raman tensors and χ⁽²⁾ with their ground state (12 atoms, 80 k-points, further k-points of its own for the field's response): 2.4 min on 16 vCPUs (Intel Xeon)."]}}